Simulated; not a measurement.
{"formula": "CaZnF4", "space_group": "I4_1/a", "property": "quasiparticle band gap", "method": {"name": "G₀W₀ from r²SCAN, without phonons or spin–orbit coupling, but for the values that name the coupling", "program": "dft", "known_error": "In our tests on 11 crystals to which it gave over 7 eV, G₀W₀ from r²SCAN missed the measured band gap by 0.45 eV on average and by up to 0.9, and was too wide in all five oxides and too narrow in three of four fluorides."}, "notes": ["For the gap with spin–orbit coupling, each band edge is moved as the coupling moves it in r²SCAN.", "Excitons absorb light below this gap: in our calculations on halides by 0.1 eV in a network with a narrow gap, as in PbI₂, and by 0.5 to 2.3 eV where the gap is wide or the complexes are separate, as in NaCl, LiF and Cs₂TiBr₆.", "The DFT code gives the quasiparticle levels, and our own scripts extrapolate them in plane waves and k-points and interpolate them onto a denser mesh of k-points.", "Coordinates of k are in the reciprocal axes of the conventional cell."], "caution": "Some of these results are doubtful; see the notes after them.", "values": {"band_gap_eV": 9.9, "gap_type": "direct, or nearly so", "valence_top_at": "Γ", "conduction_bottom_at": "Γ", "least_direct_gap_eV": 9.9, "numerical_error_eV": 0.13, "quasiparticle_weight_at_valence_top": 0.81, "quasiparticle_weight_at_conduction_bottom": 0.88, "gap_between_the_same_states_in_r²SCAN_eV": 6.05, "gap_between_the_same_states_with_bare_exchange_eV": 18.7, "band_gap_with_spin_orbit_eV": 9.9, "least_direct_gap_with_spin_orbit_eV": 9.9}, "structure": {"origin_choice": 2, "cell": {"a": 5.256, "c": 10.988}, "sites": [["Ca", "4a", 0, 0.25, 0.125], ["Zn", "4b", 0, 0.25, 0.625], ["F", "16f", 0.1795, 0.0095, 0.2857]], "relaxed_in": "r²SCAN", "starting_structure": "a measured one from the Crystallography Open Database"}, "ground_state": {"method": "r²SCAN", "program": "dft", "energy_above_hull_meV_per_atom": 13, "band_gap_eV": 6.05, "magnetic_order": "none"}, "notes_on_the_results": {"notes": ["Other k-points, in another valley or along a flat band, lie so near an edge in energy that whether the gap is direct is too close to tell. Taken at face value, the valence band is 0.03 eV lower at a point near k = (0.17, 0.17, 0.33) than at Γ.", "On 64 k-points, with the screening and the empty bands cut off at 100 eV, G₀W₀'s gap is an unconverged 9.56 eV. Extrapolating the mesh, from 27 and 64 points, changes that by −0.01 eV. Extrapolating the basis, by runs with harder PAW files and cutoffs of up to 260 eV on a coarser mesh, and by a remainder that is fitted to higher cutoffs in small cells, changes it by +0.35 eV. The numerical error is about ±0.13 eV, mostly from the basis.", "Leaving out phonons usually makes so wide a gap wider than the real one, but G₀W₀ itself can fall short here, and the two errors then partly cancel: against measured gaps with the phonons' narrowing removed, G₀W₀ from r²SCAN was 0.3 eV too narrow in MgO and 0.9 in LiF.", "Spin–orbit coupling changes r²SCAN's gap by under 0.02 eV.", "The remaining notes are on the crystal's structure and ground state.", "Learned potentials relaxed some other structures of this formula and put them higher, and DFT didn't calculate them, so one may still be lower."]}, "run_times": {"this_property": ["G₀W₀@r²SCAN quasiparticle energies with their ground state, 4 runs (12 atoms): from 11 s (2×2×2 k-mesh, 395 bands, 100 eV screening cutoff) to 35 s (2×2×2 k-mesh, 789 bands, 165 eV screening cutoff) on 4 vCPUs (AMD EPYC), summing to 89 s.", "G₀W₀@r²SCAN quasiparticle energies with their ground state, 2 runs (12 atoms): 16 s (4×4×4 k-mesh, 395 bands, 100 eV screening cutoff) and 24 s (2×2×2 k-mesh, 1,503 bands, 260 eV screening cutoff) on 16 vCPUs (AMD EPYC).", "r²SCAN single point with band energies (12 atoms, 75 k-points, bands at 12 k-points): 6 s on 4 vCPUs (AMD EPYC).", "r²SCAN+SOC single point with band energies (12 atoms, 75 k-points, with a search for the band edges over many further k-points): 12 s on 16 vCPUs (AMD EPYC).", "Together these used 20 vCPU-minutes."]}}